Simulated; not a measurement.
{"formula": "Ba5Cr3O12F", "space_group": "P6_3", "property": "Bader charges", "method": {"name": "r²SCAN+U (U = 1 eV on Cr), with Bader's analysis of the density", "program": "our DFT code", "known_error": "In our tests on over 100 crystals, our DFT code's and VASP's mean charges of an element differed by 0.01 e in the median, and by about 0.3 e at most, in perchlorates, where our DFT code's match a calculation with all the electrons."}, "notes": ["A Bader charge is not an oxidation state: in a salt it's usually smaller, and in an alloy it also counts how the atoms share the space.", "Our own script averages the atoms' charges, and gives any maximum of the density on a bond between two like atoms of a non-metal or metalloid to those atoms.", "The remaining notes are on the crystal's structure and ground state.", "r²SCAN+U can choose the wrong magnetic order, or give one to a crystal that really has none.", "With a U, an order of the d orbitals can distort a crystal far more than it really does."], "caution": "The crystal's structure or ground state is in some doubt; see the notes after the results.", "structure": {"cell": {"a": 10.4, "c": 7.867}, "sites": [["Ba", "2b", "1/3", "2/3", 0], ["Ba", "2b", "1/3", "2/3", 0.5002], ["Ba", "6c", 0.0153, 0.2554, 0.253], ["Cr", "6c", 0.0334, 0.4018, 0.7539], ["O", "6c", 0.085, 0.34, 0.5815], ["O", "6c", 0.0969, 0.3564, 0.929], ["O", "6c", 0.1259, 0.5907, 0.7496], ["O", "6c", 0.1547, 0.6758, 0.2527], ["F", "2a", 0, 0, 0.2779]], "relaxed_in": "r²SCAN+U (U = 1 eV on Cr)", "starting_structure": "a calculated one from the Materials Project"}, "values": {"mean_charges_e": {"Ba": 1.65, "Cr": 2.06, "O": -1.13, "F": -0.86}, "mean_basin_volumes_Å3": {"Ba": 24.6, "Cr": 7.7, "O": 16.8, "F": 19.8}}, "ground_state": {"method": "r²SCAN+U", "program": "our DFT code", "energy_above_hull_meV_per_atom": 0, "magnetic_order": "ferromagnetic", "kind_of_order_is_decided_in_this_method": false}, "notes_on_the_results": {"notes": ["The remaining notes are on the crystal's structure and ground state.", "The crystal's relaxation began in space group P6_3/m with 42 atoms in the primitive cell, and didn't keep that symmetry.", "The magnetic order is undecided, since the lowest states are too close to rank with confidence.", "In our tests on oxides of tetravalent or pentavalent Cr, so narrow a gap in r²SCAN with a U was typically a quarter of HSE06's. So it may be several times too narrow, though the only one that we could set against measurement was too wide."]}, "run_times": {"this_property": ["Our DFT code, r²SCAN+U single point with Bader charges (42 atoms, 80 k-points, spin-polarised): 1.9 min on 16 vCPUs (AMD EPYC)."]}}